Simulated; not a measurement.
{"material": "Al₀.₃₁₂₅Ga₀.₆₈₇₅As₀.₉₃₇₅Sb₀.₀₆₂₅/Hg₀.₄₃₇₅Zn₀.₅Mg₀.₀₆₂₅S₀.₈₇₅Te₀.₁₂₅ on GaAs(110)", "family": "junctions between semiconductors of different families", "design": {"substrate": "GaAs", "face": "110", "first": "Al0.3125Ga0.6875As0.9375Sb0.0625", "second": "Hg0.4375Zn0.5Mg0.0625S0.875Te0.125"}, "junction": "Al₀.₃₁₂₅Ga₀.₆₈₇₅As₀.₉₃₇₅Sb₀.₀₆₂₅/Hg₀.₄₃₇₅Zn₀.₅Mg₀.₀₆₂₅S₀.₈₇₅Te₀.₁₂₅ on GaAs(110)", "substrate": "GaAs", "face": "110", "method": "VASP. Each layer is strained to the substrate's lattice and relaxed in r²SCAN+rVV10. Its band edges are HSE06's, plus the shift that spin–orbit coupling gives the valence edge in r²SCAN. A superlattice of the two, relaxed in r²SCAN, lines them up. An alloy's conduction edge is the centre of its lowest unfolded valley. Its valence edge comes from the centre of its cell's three top levels, split again by the standard three-band formula, with its parents' calculated splitting under this strain and the cell's own strength of spin–orbit coupling.", "check_against_measurements": {"summary": "Against 14 measured junctions between families, the barrier for holes missed by 0.38 eV on average and by up to 0.75. Ten have germanium or its tin alloy as one side, six of them from one laboratory, and all ten steps came out too large in size. Only two join a III–V to a II–VI, and both came out about 0.2 eV too small. The other two, with silicon and copper chloride, came out 0.6 eV too small, and silicon-rich layers were left out of these rules after that was seen. Ten were measured on (001), where the offset depends on the interface's make-up, and all were calculated on (110). Barriers for electrons missed by 0.34 on average, their changes were no better than predicting none, and the gaps weren't scored.", "properties": {"barrier for holes": {"bar": "missed, with values 0.38 eV off on average against a bar of 0.34, though its error in a change is 0.17 where predicting no change has 0.49", "least_change_taken_as_resolved": "0.65 eV"}}, "failed": {"barrier for electrons": "an error in a change of 0.34 eV, against a bar of 0.17 and 0.33 for predicting no change"}}, "limits": "The atoms are at rest and the interfaces abrupt. Each layer is taken as coherent and uniform, whether or not it could be grown so. This method's gaps are mostly too small, by up to about 0.3 eV in cubic III–V compounds, 0.5 in cubic II–VI ones and 0.9 in ZnO, so it can close a narrow gap that is really open. Real interfaces between families mix and dope each other, which is left out. Against the centre of the top levels in cells of 256 atoms, in r²SCAN without spin–orbit coupling, an alloy's valence edge was mostly within 0.04 eV, but up to 0.12 too low in alloys of very unlike anions, whose highest, partly localised level lay up to 0.18 above it. The small cell also mixes the valleys, so the conduction edge can lie 0.3 eV above the cell's lowest level, and is then uncertain by about 0.1.", "definition": "A barrier is the step in energy that a carrier meets in passing from the first layer into the second, as the mean of the superlattice's two interfaces. For electrons it is the second layer's conduction edge less the first's, and for holes the first layer's valence edge less the second's.", "barriers_eV": {"HSE06": {"electrons": -0.869, "holes": 0.648}, "HSE06 with spin–orbit coupling": {"electrons": -0.869, "holes": 0.676}}, "alignment_as_calculated": "of type II, with electrons in the second layer and holes in the first, whose edges lie 0.70 eV apart", "first_layer": {"material": "Al0.3125Ga0.6875As0.9375Sb0.0625", "cell": "one special quasirandom structure of 32 atoms", "unstrained_a_by_Vegards_law_A": 5.685, "mean_strain_in_plane_percent": -0.6, "strain_along_growth_axis_percent": 0.4, "mean_tensile_stress_in_plane_GPa": -1.0, "mean_bond_lengths_A": {"Al–As": 2.447, "Al–Sb": 2.591, "Ga–As": 2.448, "Ga–Sb": 2.57}, "band_gap_eV": {"HSE06": 1.68, "HSE06 with spin–orbit coupling": 1.569}, "HSE06_valleys_above_conduction_edge_eV": {"Γ": [0.0], "L": [0.31, 0.29, 0.19, 0.17], "X": [0.24, 0.26, 0.19], "Δ": [0.27, 0.27, 0.22]}, "splitting_of_top_two_valence_bands_from_its_parents_under_this_strain_eV": 0.047, "small_cells_own_highest_level_above_the_valence_edge_eV": 0.005, "structure_before_relaxing": {"cell_A": [[7.992, 0.0, 0.0], [0.0, 11.302, 0.0], [0.0, 0.0, 8.069]], "symbols": ["Al", "As", "Ga", "As", "Al", "As", "Ga", "As", "Ga", "As", "Ga", "As", "Ga", "As", "Ga", "As", "Ga", "As", "Al", "As", "Al", "As", "Ga", "Sb", "Ga", "As", "Ga", "As", "Ga", "As", "Al", "As"], "positions_A": [[0.0, 0.0, 1.009], [0.0, 1.413, 3.026], [1.998, 2.826, 3.026], [1.998, 4.238, 1.009], [0.0, 0.0, 5.043], [0.0, 1.413, 7.06], [1.998, 2.826, 7.06], [1.998, 4.238, 5.043], [0.0, 5.651, 1.009], [0.0, 7.064, 3.026], [1.998, 8.476, 3.026], [1.998, 9.889, 1.009], [0.0, 5.651, 5.043], [0.0, 7.064, 7.06], [1.998, 8.476, 7.06], [1.998, 9.889, 5.043], [3.996, 0.0, 1.009], [3.996, 1.413, 3.026], [5.994, 2.826, 3.026], [5.994, 4.238, 1.009], [3.996, 0.0, 5.043], [3.996, 1.413, 7.06], [5.994, 2.826, 7.06], [5.994, 4.238, 5.043], [3.996, 5.651, 1.009], [3.996, 7.064, 3.026], [5.994, 8.476, 3.026], [5.994, 9.889, 1.009], [3.996, 5.651, 5.043], [3.996, 7.064, 7.06], [5.994, 8.476, 7.06], [5.994, 9.889, 5.043]]}, "structure_after_relaxing": {"cell_A": [[7.992, 0.0, 0.0], [0.0, 11.302, 0.0], [0.0, 0.0, 8.072]], "symbols": ["Al", "As", "Ga", "As", "Al", "As", "Ga", "As", "Ga", "As", "Ga", "As", "Ga", "As", "Ga", "As", "Ga", "As", "Al", "As", "Al", "As", "Ga", "Sb", "Ga", "As", "Ga", "As", "Ga", "As", "Al", "As"], "positions_A": [[0.013, -0.014, 1.011], [0.024, 1.38, 3.015], [2.001, 2.835, 3.022], [1.998, 4.237, 1.01], [0.002, -0.001, 5.045], [0.018, 1.381, 7.077], [2.0, 2.832, 7.07], [1.998, 4.238, 5.046], [0.007, 5.656, 1.007], [0.016, 7.084, 3.011], [1.999, 8.503, 3.01], [1.993, 9.887, 1.008], [0.086, 5.733, 5.049], [0.014, 7.088, 7.081], [1.999, 8.499, 7.081], [1.997, 9.885, 5.047], [3.977, -0.021, 1.009], [3.977, 1.381, 3.014], [5.996, 2.742, 2.922], [5.995, 4.24, 1.009], [3.994, -0.005, 5.044], [3.981, 1.382, 7.077], [5.994, 2.76, 7.149], [5.992, 4.234, 5.04], [3.99, 5.656, 1.007], [3.979, 7.083, 3.012], [5.992, 8.48, 3.027], [5.994, 9.885, 1.008], [3.907, 5.733, 5.049], [3.981, 7.087, 7.08], [5.992, 8.483, 7.063], [5.994, 9.886, 5.046]]}}, "second_layer": {"material": "Hg0.4375Zn0.5Mg0.0625S0.875Te0.125", "cell": "one special quasirandom structure of 32 atoms", "unstrained_a_by_Vegards_law_A": 5.709, "mean_strain_in_plane_percent": -1.02, "strain_along_growth_axis_percent": 0.87, "mean_tensile_stress_in_plane_GPa": -0.7, "mean_bond_lengths_A": {"Hg–S": 2.558, "Hg–Te": 2.734, "Mg–S": 2.443, "Mg–Te": 2.736, "Zn–S": 2.343, "Zn–Te": 2.584}, "band_gap_eV": {"HSE06": 1.459, "HSE06 with spin–orbit coupling": 1.377}, "HSE06_valleys_above_conduction_edge_eV": {"Γ": [0.0], "L": [1.58, 1.65, 1.35, 1.35], "X": [2.24, 2.23, 2.11], "Δ": [2.32, 2.3, 2.17]}, "splitting_of_top_two_valence_bands_from_its_parents_under_this_strain_eV": 0.051, "small_cells_own_highest_level_above_the_valence_edge_eV": 0.153, "structure_before_relaxing": {"cell_A": [[7.992, 0.0, 0.0], [0.0, 11.302, 0.0], [0.0, 0.0, 8.123]], "symbols": ["Hg", "S", "Hg", "S", "Hg", "S", "Hg", "S", "Hg", "S", "Zn", "S", "Zn", "S", "Hg", "S", "Mg", "S", "Zn", "S", "Zn", "Te", "Hg", "S", "Zn", "S", "Zn", "S", "Zn", "S", "Zn", "Te"], "positions_A": [[0.0, 0.0, 1.015], [0.0, 1.413, 3.046], [1.998, 2.826, 3.046], [1.998, 4.238, 1.015], [0.0, 0.0, 5.077], [0.0, 1.413, 7.108], [1.998, 2.826, 7.108], [1.998, 4.238, 5.077], [0.0, 5.651, 1.015], [0.0, 7.064, 3.046], [1.998, 8.476, 3.046], [1.998, 9.889, 1.015], [0.0, 5.651, 5.077], [0.0, 7.064, 7.108], [1.998, 8.476, 7.108], [1.998, 9.889, 5.077], [3.996, 0.0, 1.015], [3.996, 1.413, 3.046], [5.994, 2.826, 3.046], [5.994, 4.238, 1.015], [3.996, 0.0, 5.077], [3.996, 1.413, 7.108], [5.994, 2.826, 7.108], [5.994, 4.238, 5.077], [3.996, 5.651, 1.015], [3.996, 7.064, 3.046], [5.994, 8.476, 3.046], [5.994, 9.889, 1.015], [3.996, 5.651, 5.077], [3.996, 7.064, 7.108], [5.994, 8.476, 7.108], [5.994, 9.889, 5.077]]}, "structure_after_relaxing": {"cell_A": [[7.992, 0.0, 0.0], [0.0, 11.302, 0.0], [0.0, 0.0, 8.144]], "symbols": ["Hg", "S", "Hg", "S", "Hg", "S", "Hg", "S", "Hg", "S", "Zn", "S", "Zn", "S", "Hg", "S", "Mg", "S", "Zn", "S", "Zn", "Te", "Hg", "S", "Zn", "S", "Zn", "S", "Zn", "S", "Zn", "Te"], "positions_A": [[-0.032, -0.066, 1.048], [-0.135, 1.576, 3.045], [2.033, 2.86, 3.061], [2.114, 4.446, 1.08], [-0.006, 0.123, 5.17], [0.06, 1.545, 7.229], [2.061, 3.183, 7.058], [1.999, 4.584, 4.999], [-0.081, 5.688, 1.039], [0.038, 7.119, 3.156], [2.018, 8.361, 3.063], [2.026, 9.704, 1.163], [-0.039, 5.761, 5.044], [-0.068, 7.02, 7.01], [2.102, 8.468, 7.04], [2.042, 9.834, 4.883], [4.05, -0.259, 1.304], [4.132, 1.41, 3.1], [5.964, 2.929, 3.087], [5.831, 4.259, 1.167], [3.858, -0.049, 4.873], [3.926, 1.184, 7.126], [5.969, 3.011, 7.035], [6.003, 4.422, 4.918], [4.021, 5.718, 1.095], [3.996, 7.039, 3.042], [6.02, 8.254, 2.93], [5.982, 9.573, 1.025], [4.047, 5.749, 5.038], [4.111, 6.852, 7.155], [5.968, 8.244, 7.248], [5.89, 9.686, 5.08]]}}, "superlattice_before_relaxing": {"cell_A": [[7.992, 0.0, 0.0], [0.0, 11.302, 0.0], [0.0, 0.0, 32.432]], "symbols": ["Al", "As", "Ga", "As", "Al", "As", "Ga", "As", "Ga", "As", "Ga", "As", "Ga", "As", "Ga", "As", "Ga", "As", "Al", "As", "Al", "As", "Ga", "Sb", "Ga", "As", "Ga", "As", "Ga", "As", "Al", "As", "Al", "As", "Ga", "As", "Al", "As", "Ga", "As", "Ga", "As", "Ga", "As", "Ga", "As", "Ga", "As", "Ga", "As", "Al", "As", "Al", "As", "Ga", "Sb", "Ga", "As", "Ga", "As", "Ga", "As", "Al", "As", "Hg", "S", "Hg", "S", "Hg", "S", "Hg", "S", "Hg", "S", "Zn", "S", "Zn", "S", "Hg", "S", "Mg", "S", "Zn", "S", "Zn", "Te", "Hg", "S", "Zn", "S", "Zn", "S", "Zn", "S", "Zn", "Te", "Hg", "S", "Hg", "S", "Hg", "S", "Hg", "S", "Hg", "S", "Zn", "S", "Zn", "S", "Hg", "S", "Mg", "S", "Zn", "S", "Zn", "Te", "Hg", "S", "Zn", "S", "Zn", "S", "Zn", "S", "Zn", "Te"], "positions_A": [[0.013, 11.288, 1.011], [0.024, 1.38, 3.015], [2.001, 2.835, 3.022], [1.998, 4.237, 1.01], [0.002, 11.301, 5.045], [0.018, 1.381, 7.077], [2.0, 2.832, 7.07], [1.998, 4.238, 5.046], [0.007, 5.656, 1.007], [0.016, 7.084, 3.011], [1.999, 8.503, 3.01], [1.993, 9.887, 1.008], [0.086, 5.733, 5.049], [0.014, 7.088, 7.081], [1.999, 8.499, 7.081], [1.997, 9.885, 5.047], [3.977, 11.281, 1.009], [3.977, 1.381, 3.014], [5.996, 2.742, 2.922], [5.995, 4.24, 1.009], [3.994, 11.297, 5.044], [3.981, 1.382, 7.077], [5.994, 2.76, 7.149], [5.992, 4.234, 5.04], [3.99, 5.656, 1.007], [3.979, 7.083, 3.012], [5.992, 8.48, 3.027], [5.994, 9.885, 1.008], [3.907, 5.733, 5.049], [3.981, 7.087, 7.08], [5.992, 8.483, 7.063], [5.994, 9.886, 5.046], [0.013, 11.288, 9.083], [0.024, 1.38, 11.086], [2.001, 2.835, 11.094], [1.998, 4.237, 9.082], [0.002, 11.301, 13.117], [0.018, 1.381, 15.149], [2.0, 2.832, 15.142], [1.998, 4.238, 13.118], [0.007, 5.656, 9.079], [0.016, 7.084, 11.083], [1.999, 8.503, 11.082], [1.993, 9.887, 9.079], [0.086, 5.733, 13.121], [0.014, 7.088, 15.153], [1.999, 8.499, 15.153], [1.997, 9.885, 13.119], [3.977, 11.281, 9.081], [3.977, 1.381, 11.085], [5.996, 2.742, 10.993], [5.995, 4.24, 9.081], [3.994, 11.297, 13.116], [3.981, 1.382, 15.148], [5.994, 2.76, 15.22], [5.992, 4.234, 13.111], [3.99, 5.656, 9.079], [3.979, 7.083, 11.084], [5.992, 8.48, 11.098], [5.994, 9.885, 9.08], [3.907, 5.733, 13.12], [3.981, 7.087, 15.152], [5.992, 8.483, 15.134], [5.994, 9.886, 13.118], [7.96, 11.236, 17.191], [7.857, 1.576, 19.188], [2.033, 2.86, 19.204], [2.114, 4.446, 17.223], [7.986, 0.123, 21.314], [0.06, 1.545, 23.372], [2.061, 3.183, 23.201], [1.999, 4.584, 21.142], [7.911, 5.688, 17.182], [0.038, 7.119, 19.299], [2.018, 8.361, 19.206], [2.026, 9.704, 17.307], [7.953, 5.761, 21.187], [7.924, 7.02, 23.153], [2.102, 8.468, 23.183], [2.042, 9.834, 21.027], [4.05, 11.043, 17.447], [4.132, 1.41, 19.243], [5.964, 2.929, 19.23], [5.831, 4.259, 17.31], [3.858, 11.253, 21.016], [3.926, 1.184, 23.27], [5.969, 3.011, 23.179], [6.003, 4.422, 21.061], [4.021, 5.718, 17.238], [3.996, 7.039, 19.186], [6.02, 8.254, 19.074], [5.982, 9.573, 17.168], [4.047, 5.749, 21.181], [4.111, 6.852, 23.298], [5.968, 8.244, 23.392], [5.89, 9.686, 21.223], [7.96, 11.236, 25.335], [7.857, 1.576, 27.332], [2.033, 2.86, 27.349], [2.114, 4.446, 25.368], [7.986, 0.123, 29.458], [0.06, 1.545, 31.517], [2.061, 3.183, 31.346], [1.999, 4.584, 29.287], [7.911, 5.688, 25.326], [0.038, 7.119, 27.443], [2.018, 8.361, 27.35], [2.026, 9.704, 25.451], [7.953, 5.761, 29.331], [7.924, 7.02, 31.298], [2.102, 8.468, 31.328], [2.042, 9.834, 29.171], [4.05, 11.043, 25.591], [4.132, 1.41, 27.388], [5.964, 2.929, 27.375], [5.831, 4.259, 25.455], [3.858, 11.253, 29.161], [3.926, 1.184, 31.414], [5.969, 3.011, 31.323], [6.003, 4.422, 29.205], [4.021, 5.718, 25.382], [3.996, 7.039, 27.33], [6.02, 8.254, 27.218], [5.982, 9.573, 25.312], [4.047, 5.749, 29.325], [4.111, 6.852, 31.443], [5.968, 8.244, 31.536], [5.89, 9.686, 29.367]]}, "superlattice_after_relaxing": {"cell_A": [[7.992, 0.0, 0.0], [0.0, 11.302, 0.0], [0.0, 0.0, 32.432]], "symbols": ["Al", "As", "Ga", "As", "Al", "As", "Ga", "As", "Ga", "As", "Ga", "As", "Ga", "As", "Ga", "As", "Ga", "As", "Al", "As", "Al", "As", "Ga", "Sb", "Ga", "As", "Ga", "As", "Ga", "As", "Al", "As", "Al", "As", "Ga", "As", "Al", "As", "Ga", "As", "Ga", "As", "Ga", "As", "Ga", "As", "Ga", "As", "Ga", "As", "Al", "As", "Al", "As", "Ga", "Sb", "Ga", "As", "Ga", "As", "Ga", "As", "Al", "As", "Hg", "S", "Hg", "S", "Hg", "S", "Hg", "S", "Hg", "S", "Zn", "S", "Zn", "S", "Hg", "S", "Mg", "S", "Zn", "S", "Zn", "Te", "Hg", "S", "Zn", "S", "Zn", "S", "Zn", "S", "Zn", "Te", "Hg", "S", "Hg", "S", "Hg", "S", "Hg", "S", "Hg", "S", "Zn", "S", "Zn", "S", "Hg", "S", "Mg", "S", "Zn", "S", "Zn", "Te", "Hg", "S", "Zn", "S", "Zn", "S", "Zn", "S", "Zn", "Te"], "positions_A": [[-0.037, 11.383, 0.94], [0.014, 1.471, 2.977], [1.99, 2.929, 3.083], [1.974, 4.489, 1.215], [-0.001, 11.449, 5.057], [0.017, 1.525, 7.094], [2.001, 2.967, 7.125], [2.001, 4.346, 5.094], [-0.02, 5.839, 1.073], [-0.001, 7.258, 3.067], [1.983, 8.648, 3.092], [1.954, 9.999, 1.086], [0.084, 5.836, 5.056], [0.012, 7.214, 7.078], [2.0, 8.626, 7.124], [1.998, 10.042, 5.11], [4.023, 11.235, 1.092], [3.986, 1.487, 2.997], [6.004, 2.85, 2.953], [6.005, 4.431, 1.115], [3.994, 11.454, 5.071], [3.982, 1.522, 7.109], [5.992, 2.902, 7.21], [5.983, 4.346, 5.075], [4.001, 5.795, 1.071], [3.989, 7.273, 3.037], [6.002, 8.666, 3.099], [6.026, 9.861, 0.984], [3.904, 5.858, 5.042], [3.982, 7.209, 7.087], [5.99, 8.612, 7.099], [5.99, 10.05, 5.113], [0.014, 11.419, 9.09], [0.026, 1.503, 11.096], [2.003, 2.961, 11.122], [1.997, 4.378, 9.122], [0.0, 11.427, 13.129], [0.001, 1.593, 15.087], [2.065, 2.91, 15.112], [2.022, 4.374, 13.133], [0.006, 5.796, 9.079], [0.015, 7.219, 11.075], [1.998, 8.639, 11.147], [1.993, 10.014, 9.128], [0.095, 5.846, 13.083], [0.02, 7.297, 15.019], [2.072, 8.565, 15.192], [2.015, 10.03, 13.194], [3.982, 11.406, 9.1], [3.983, 1.517, 11.093], [6.003, 2.876, 11.069], [5.998, 4.377, 9.147], [3.999, 11.46, 13.129], [3.957, 1.392, 15.222], [5.901, 2.827, 15.306], [5.989, 4.36, 13.215], [3.992, 5.793, 9.101], [3.984, 7.228, 11.102], [5.996, 8.622, 11.147], [5.999, 10.012, 9.117], [3.922, 5.884, 13.132], [4.01, 7.116, 15.222], [5.952, 8.576, 15.159], [5.981, 10.031, 13.172], [8.05, 11.314, 17.057], [7.863, 1.434, 19.235], [2.005, 2.765, 19.163], [2.104, 4.205, 17.034], [7.99, -0.073, 21.324], [0.064, 1.375, 23.361], [2.065, 3.014, 23.146], [1.993, 4.457, 21.106], [7.919, 5.667, 16.939], [0.041, 6.941, 19.216], [2.022, 8.197, 19.142], [2.056, 9.652, 17.275], [7.947, 5.644, 21.147], [7.92, 6.871, 23.136], [2.09, 8.323, 23.14], [2.052, 9.666, 20.965], [4.017, 11.127, 17.287], [4.109, 1.303, 19.224], [5.969, 2.767, 19.248], [5.863, 4.086, 17.276], [3.861, 11.094, 20.953], [3.934, 1.021, 23.216], [5.982, 2.846, 23.138], [6.002, 4.292, 21.038], [4.003, 5.582, 17.136], [3.993, 6.855, 19.134], [6.016, 8.088, 19.0], [5.975, 9.623, 17.189], [4.044, 5.613, 21.162], [4.107, 6.711, 23.272], [5.967, 8.101, 23.356], [5.883, 9.512, 21.161], [7.955, 11.097, 25.359], [7.864, 1.428, 27.349], [2.04, 2.73, 27.339], [2.114, 4.278, 25.324], [8.003, -0.097, 29.425], [0.03, 1.347, 31.508], [2.014, 3.147, 31.531], [1.988, 4.407, 29.31], [7.922, 5.545, 25.331], [0.041, 6.969, 27.456], [2.023, 8.198, 27.298], [2.021, 9.553, 25.407], [7.962, 5.605, 29.356], [7.915, 6.88, 31.404], [2.059, 8.54, 31.449], [2.059, 9.662, 29.113], [4.039, 10.888, 25.548], [4.131, 1.255, 27.336], [5.966, 2.774, 27.33], [5.843, 4.104, 25.408], [3.859, 11.079, 29.1], [3.966, 1.216, 31.245], [6.015, 3.095, 31.401], [6.004, 4.294, 29.134], [4.021, 5.55, 25.338], [3.991, 6.872, 27.287], [6.014, 8.087, 27.182], [5.978, 9.425, 25.284], [4.025, 5.582, 29.286], [4.075, 6.82, 31.389], [5.968, 8.209, 31.597], [5.882, 9.51, 29.332]]}, "run_times": ["r²SCAN+rVV10 relaxation of a strained layer in VASP, 2 runs (32 atoms): 1,345 to 6,067 s each on 16 vCPUs (AMD EPYC).", "r²SCAN and HSE06 levels of a strained layer in VASP, 2 runs (32 atoms): 1,740 to 1,903 s each on 16 vCPUs (AMD EPYC).", "r²SCAN levels of a strained layer, without and with spin–orbit coupling, in VASP, 2 runs (32 atoms): 619 to 725 s each on 16 vCPUs (AMD EPYC).", "r²SCAN relaxation of the superlattice in VASP (128 atoms): 4,795 s on 60 vCPUs (AMD EPYC)."]}